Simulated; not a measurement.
{"formula": "Y2MgPtO6", "space_group": "P2_1/c", "property": "electric field gradients and quadrupole couplings", "method": {"name": "r²SCAN", "program": "dft", "known_error": "In our tests on 74 crystals, 83 quadrupole couplings of various elements lay typically 10% from the measured ones, and within 25% four times in five, though small ones can be far off."}, "notes": ["The gradients are for atoms at rest. Vzz is the tensor's principal value of largest size. A coupling is the size of eQVzz/h, for the isotope's tabulated quadrupole moment Q (Stone, IAEA, INDC(NDS)-0833, 2021). A site's number counts its element's sites in the structure's order.", "Spin–orbit coupling is left out, which can move the gradients at and beside Pt. In our tests it moved some heavy elements' by next to nothing, and Bi's in Bi₂Se₃ by over half.", "The remaining notes are on the crystal's structure and ground state.", "In our tests on compounds of Rh, Ir, Pd, Pt or Au with oxygen or a halogen, the gap in r²SCAN was typically 30 to 50% narrower than HSE06's, which may itself be too wide."], "caution": "Some of these results are doubtful; see the notes after them.", "structure": {"cell": {"a": 5.308, "b": 5.665, "c": 9.271, "beta": 124.46}, "sites": [["Y", "4e", 0.271, 0.0727, 0.7496], ["Mg", "2a", 0, 0, 0], ["Pt", "2d", 0.5, 0, 0.5], ["O", "4e", 0.1326, 0.0463, 0.2525], ["O", "4e", 0.2491, 0.6936, 0.0591], ["O", "4e", 0.3749, 0.1969, 0.06]], "relaxed_in": "r²SCAN", "starting_structure": "a guess, made by putting other elements into another crystal's structure, and relaxing or resizing it with learned potentials"}, "values": {"sites": {"Y": {"Vzz_1e21_V_per_m2": -8.47, "asymmetry": 0.47}, "Mg": {"Vzz_1e21_V_per_m2": -0.36, "asymmetry": 0.85, "Vzz_axis": "at 22° to its shortest bond (to O)", "isotope": "25Mg", "quadrupole_coupling_size_MHz": 1.71, "highest_NQR_line_MHz": 0.464}, "Pt": {"Vzz_1e21_V_per_m2": null}, "O1": {"Vzz_1e21_V_per_m2": 11.3, "asymmetry": 0.13, "isotope": "17O", "quadrupole_coupling_size_MHz": 7.02, "highest_NQR_line_MHz": 2.1}, "O2": {"Vzz_1e21_V_per_m2": 11.2, "asymmetry": 0.21, "isotope": "17O", "quadrupole_coupling_size_MHz": 6.92, "highest_NQR_line_MHz": 2.06}, "O3": {"Vzz_1e21_V_per_m2": 11.4, "asymmetry": 0.25, "isotope": "17O", "quadrupole_coupling_size_MHz": 7.08, "highest_NQR_line_MHz": 2.1}}}, "ground_state": {"method": "r²SCAN", "program": "dft", "energy_above_hull_meV_per_atom": 20, "magnetic_order": "none"}, "notes_on_the_results": {"notes": ["In 10²¹ V/m², Vzz comes out as −2.89 (asymmetry 0.79) at Pt. That isn't given as a value, since it's what is left of large parts that cancel, on which our codes have disagreed.", "Where the asymmetry is near 1, Vzz's sign and axis say little."]}, "run_times": {"this_property": ["r²SCAN single point with electric field gradients (20 atoms, 168 k-points): 12 s on 16 vCPUs (AMD EPYC)."]}}